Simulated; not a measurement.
{"formula": "IrF6", "space_group": "Pnma", "property": "Mössbauer parameters", "of": {"nucleus": "193Ir"}, "method": {"name": "r²SCAN+rVV10", "program": "dft", "known_error": "These runs use the DFT code's usual PAW data, as the ground state did."}, "notes": ["The hyperfine field rests on the calculated magnetic order, leaves out its orbital and dipolar parts, which can be as large, and isn't given as a value. It has hardly been tested at this nucleus, and may be several times off.", "Spin–orbit coupling is left out, which can move the gradients at and beside Ir. In our tests it moved some heavy elements' by next to nothing, and Bi's in Bi₂Se₃ by over half.", "The gradients are those of the magnetic state, whose order, uneven filling of the orbitals or slight distortion can give a site a gradient or an asymmetry that the structure's symmetry forbids.", "The gradient at Ir depends on how its open d shell is filled, which spin–orbit coupling, left out here, can change. In our tests on four salts of Fe with nearly degenerate d orbitals, the splittings were mostly 1.6 to 3 times too large.", "A range runs over a site's atoms, which the magnetic state makes differ.", "The remaining notes are on the crystal's structure and ground state.", "Without a U, the gap in r²SCAN+rVV10 of a compound with moments on an open d shell can be several times too narrow.", "With spin–orbit coupling a gap in r²SCAN+rVV10 is usually too narrow, so it needn't be nearer the real one than the gap without.", "The magnetic orders were compared without spin–orbit coupling, which is strong on Ir, and can change which is lowest.", "r²SCAN+rVV10 can choose the wrong magnetic order, or give one to a crystal that really has none."], "caution": "The crystal's structure or ground state is in some doubt; see the notes after the results.", "values": {"sites": {"Ir": {"isomer_shift_mm_per_s": 0.75, "quadrupole_splitting_mm_per_s": 0.07, "Vzz_1e21_V_per_m2": {"from": 0.45, "to": 0.51}, "asymmetry": {"from": 0.13, "to": 0.21}, "Vzz_axis": "towards a neighbouring F", "contact_hyperfine_field_T": null}}}, "structure": {"cell": {"a": 9.14, "b": 8.365, "c": 4.84}, "sites": [["Ir", "4c", 0.1268, 0.25, 0.0877], ["F", "4c", 0.0077, 0.25, 0.7799], ["F", "4c", 0.2453, 0.25, 0.3967], ["F", "8d", 0.0115, 0.0941, 0.247], ["F", "8d", 0.2423, 0.0942, 0.9293]], "relaxed_in": "r²SCAN+rVV10", "starting_structure": "a measured one from the Crystallography Open Database"}, "ground_state": {"method": "r²SCAN+rVV10", "program": "dft", "energy_above_hull_meV_per_atom": 0, "magnetic_order": "antiferromagnetic"}, "notes_on_the_results": {"notes": ["The parameters are for atoms at rest. Velocities are for the γ ray of 73 keV. The splitting has the sign of eQVzz, for the ground level's tabulated quadrupole moment Q of +751 mb (Stone, IAEA, INDC(NDS)-0833, 2021).", "At Ir the calculation gives a contact hyperfine field of size 115.6 T.", "By Löwdin's projections in the DFT code, Ir's d orbitals hold 6.15 electrons, and dxy + dx²−y² − (dxz + dyz)/2 − dz² is 0.00, with z along the axis of Vzz. These counts move charge from anions to cations, so they compare only between sites with like neighbours, and to about 0.03 electron. A positive imbalance makes Vzz more positive, but uneven p orbitals, which aren't counted, often outweigh it.", "The isomer shift is against Ir metal, from the density at the nucleus by a straight line that is fitted to the measured shifts of 7 sites. So few sites make the known error itself unsure, and five of them are complex ions, which we calculated in salts of our own choice.", "The remaining notes are on the crystal's structure and ground state.", "Its volume ends 7% smaller than in the measured structure from which it began. The calculation leaves out thermal and zero-point expansion.", "The ground state's band edges weren't searched for again with spin–orbit coupling, so its gap with that may be too wide."]}, "run_times": {"this_property": ["r²SCAN+rVV10 single point with electric field gradients (56 atoms, 48 k-points, spin-polarised): 50 s on 16 vCPUs (Intel Xeon).", "r²SCAN+rVV10 single point (56 atoms, 48 k-points, spin-polarised): 1.8 min on 16 vCPUs (AMD EPYC).", "Together these used 43 vCPU-minutes."]}}